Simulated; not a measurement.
{"formula": "Ba4Hf3S10", "space_group": "I4/mmm", "property": "shifts of the vibrations at Γ with pressure", "method": {"name": "harmonic modes at Γ, from force constants by displacements in r²SCAN+rVV10, in cells with 2% less and more volume, with the shape and atoms relaxed", "program": "The DFT code, with our own scripts for the modes and their slopes", "known_error": "In our tests on 14 insulators without moments, half of 62 measured slopes, all under 10 cm⁻¹ per GPa, were met within 0.4, and nine in ten within 1.1."}, "notes": ["A Grüneisen parameter is −d ln ν/d ln V, and a slope is that times the frequency over the bulk modulus, both at zero pressure and 0 K.", "Under 50 cm⁻¹ neither a Grüneisen parameter nor a slope counts as a value, since a small error in the forces can change them much.", "In our tests, two codes' Grüneisen parameters differed by up to 0.15 for lines above 170 cm⁻¹, and mostly by up to 0.4 for those from 90 to 150, and none under 90 was compared. For a line near 90 cm⁻¹ that pressure softens fast, they were −5.9 and −4.4.", "Polar modes are taken at their transverse frequencies.", "Wavevectors q are in the reciprocal axes of the conventional cell.", "The values leave out spin–orbit coupling."], "caution": "Some of these results are doubtful; see the notes after them.", "values": {"highest_mode_slope_cm-1_per_GPa": 7.8, "highest_mode_gruneisen_parameter": 1.37, "least_gruneisen_parameter_of_modes_from_50_cm-1": 0.2, "modes": [{"frequency_cm-1": 31, "symmetry": "Eg", "allowed_in": "Raman", "gruneisen_parameter": null, "slope_cm-1_per_GPa": null, "kinetic_energy_and_motion": "Ba 43%, Hf 43%"}, {"frequency_cm-1": 35, "symmetry": "Eu", "allowed_in": "infrared", "gruneisen_parameter": null, "slope_cm-1_per_GPa": null, "kinetic_energy_and_motion": "Ba 55%, Hf 35%"}, {"frequency_cm-1": 46, "symmetry": "Eg", "allowed_in": "Raman", "gruneisen_parameter": null, "slope_cm-1_per_GPa": null, "kinetic_energy_and_motion": "Ba 97%"}, {"frequency_cm-1": 56, "symmetry": "Eu", "allowed_in": "infrared", "gruneisen_parameter": 2.8, "slope_cm-1_per_GPa": 2.1, "kinetic_energy_and_motion": "Hf 47%, Ba 46%"}, {"frequency_cm-1": 65, "symmetry": "A2u", "allowed_in": "infrared", "gruneisen_parameter": 2.4, "slope_cm-1_per_GPa": 2.2, "kinetic_energy_and_motion": "Ba 77%, Hf 20%"}, {"frequency_cm-1": 66, "symmetry": "Eu", "allowed_in": "infrared", "gruneisen_parameter": 1.9, "slope_cm-1_per_GPa": 1.7, "kinetic_energy_and_motion": "Ba 49%, Hf 36%"}, {"frequency_cm-1": 67, "symmetry": "Eg", "allowed_in": "Raman", "gruneisen_parameter": 2.2, "slope_cm-1_per_GPa": 2.1, "kinetic_energy_and_motion": "Ba 51%, Hf 40%"}, {"frequency_cm-1": 76, "symmetry": "A1g", "allowed_in": "Raman", "gruneisen_parameter": 2.1, "slope_cm-1_per_GPa": 2.2, "kinetic_energy_and_motion": "Ba 90%"}, {"frequency_cm-1": 86, "symmetry": "Eu", "allowed_in": "infrared", "gruneisen_parameter": 1.5, "slope_cm-1_per_GPa": 1.8, "kinetic_energy_and_motion": "S 73%, Hf 27%"}, {"frequency_cm-1": 89, "symmetry": "A1g", "allowed_in": "Raman", "gruneisen_parameter": 2.0, "slope_cm-1_per_GPa": 2.5, "kinetic_energy_and_motion": "Hf 79%"}, {"frequency_cm-1": 93, "symmetry": "A2u", "allowed_in": "infrared", "gruneisen_parameter": 2.1, "slope_cm-1_per_GPa": 2.7, "kinetic_energy_and_motion": "Ba 49%, Hf 35%, S 16%"}, {"frequency_cm-1": 93, "symmetry": "Eu", "allowed_in": "infrared", "gruneisen_parameter": 0.5, "slope_cm-1_per_GPa": 0.6, "kinetic_energy_and_motion": "S 93%"}, {"frequency_cm-1": 103, "symmetry": "A1g", "allowed_in": "Raman", "gruneisen_parameter": 2.3, "slope_cm-1_per_GPa": 3.3, "kinetic_energy_and_motion": "Ba 96%"}, {"frequency_cm-1": 108, "symmetry": "Eg", "allowed_in": "Raman", "gruneisen_parameter": 1.5, "slope_cm-1_per_GPa": 2.2, "kinetic_energy_and_motion": "S 89%"}, {"frequency_cm-1": 117, "symmetry": "B2u", "allowed_in": "neither Raman nor infrared", "gruneisen_parameter": 0.2, "slope_cm-1_per_GPa": 0.3, "kinetic_energy_and_motion": "S 100%"}, {"frequency_cm-1": 118, "symmetry": "Eu", "allowed_in": "infrared", "gruneisen_parameter": 1.5, "slope_cm-1_per_GPa": 2.5, "kinetic_energy_and_motion": "S 90%"}, {"frequency_cm-1": 120, "symmetry": "Eg", "allowed_in": "Raman", "gruneisen_parameter": 1.1, "slope_cm-1_per_GPa": 1.9, "kinetic_energy_and_motion": "S 91%"}, {"frequency_cm-1": 123, "symmetry": "Eu", "allowed_in": "infrared", "gruneisen_parameter": 0.8, "slope_cm-1_per_GPa": 1.4, "kinetic_energy_and_motion": "S 98%"}, {"frequency_cm-1": 127, "symmetry": "A2u", "allowed_in": "infrared", "gruneisen_parameter": 2.1, "slope_cm-1_per_GPa": 3.8, "kinetic_energy_and_motion": "Hf 59%, Ba 27%"}, {"frequency_cm-1": 132, "symmetry": "A2u", "allowed_in": "infrared", "gruneisen_parameter": 0.7, "slope_cm-1_per_GPa": 1.3, "kinetic_energy_and_motion": "S 72%, Hf 24%"}, {"frequency_cm-1": 139, "symmetry": "B1g", "allowed_in": "Raman", "gruneisen_parameter": 0.8, "slope_cm-1_per_GPa": 1.4, "kinetic_energy_and_motion": "S 100%"}, {"frequency_cm-1": 143, "symmetry": "Eg", "allowed_in": "Raman", "gruneisen_parameter": 0.7, "slope_cm-1_per_GPa": 1.4, "kinetic_energy_and_motion": "S 100%"}, {"frequency_cm-1": 143, "symmetry": "B2u", "allowed_in": "neither Raman nor infrared", "gruneisen_parameter": 0.8, "slope_cm-1_per_GPa": 1.5, "kinetic_energy_and_motion": "S 100%"}, {"frequency_cm-1": 203, "symmetry": "A2u", "allowed_in": "infrared", "gruneisen_parameter": 0.31, "slope_cm-1_per_GPa": 0.9, "kinetic_energy_and_motion": "S 81%, Hf 18%"}, {"frequency_cm-1": 207, "symmetry": "A1g", "allowed_in": "Raman", "gruneisen_parameter": 0.57, "slope_cm-1_per_GPa": 1.6, "kinetic_energy_and_motion": "S 83%"}, {"frequency_cm-1": 304, "symmetry": "A2u", "allowed_in": "infrared", "gruneisen_parameter": 1.89, "slope_cm-1_per_GPa": 7.9, "kinetic_energy_and_motion": "S 96%; stretches Hf–S"}, {"frequency_cm-1": 343, "symmetry": "A1g", "allowed_in": "Raman", "gruneisen_parameter": 1.27, "slope_cm-1_per_GPa": 6.0, "kinetic_energy_and_motion": "S 93%; stretches Hf–S"}, {"frequency_cm-1": 350, "symmetry": "Eu", "allowed_in": "infrared", "gruneisen_parameter": 2.13, "slope_cm-1_per_GPa": 10.3, "kinetic_energy_and_motion": "S 96%; stretches Hf–S"}, {"frequency_cm-1": 350, "symmetry": "Eg", "allowed_in": "Raman", "gruneisen_parameter": 2.12, "slope_cm-1_per_GPa": 10.2, "kinetic_energy_and_motion": "S 96%; stretches Hf–S"}, {"frequency_cm-1": 354, "symmetry": "Eu", "allowed_in": "infrared", "gruneisen_parameter": 2.17, "slope_cm-1_per_GPa": 10.6, "kinetic_energy_and_motion": "S 96%; stretches Hf–S"}, {"frequency_cm-1": 392, "symmetry": "A2u", "allowed_in": "infrared", "gruneisen_parameter": 1.41, "slope_cm-1_per_GPa": 7.7, "kinetic_energy_and_motion": "S 95%; stretches Hf–S"}, {"frequency_cm-1": 411, "symmetry": "A1g", "allowed_in": "Raman", "gruneisen_parameter": 1.37, "slope_cm-1_per_GPa": 7.8, "kinetic_energy_and_motion": "S 98%; stretches Hf–S"}], "bulk_modulus_GPa": 72, "percent_change_of_axes_for_1_percent_of_volume": {"a": 0.32, "c": 0.36}}, "structure": {"cell": {"a": 4.962, "c": 35.46}, "sites": [["Ba", "4e", 0, 0, 0.2999], ["Ba", "4e", 0, 0, 0.4322], ["Hf", "2a", 0, 0, 0], ["Hf", "4e", 0, 0, 0.1425], ["S", "4c", 0, 0.5, 0], ["S", "4e", 0, 0, 0.0703], ["S", "4e", 0, 0, 0.2125], ["S", "8g", 0, 0.5, 0.1389]], "relaxed_in": "r²SCAN+rVV10", "starting_structure": "a calculated one from the Materials Project"}, "ground_state": {"method": "r²SCAN+rVV10", "program": "dft", "energy_above_hull_meV_per_atom": 10, "magnetic_order": "none"}, "notes_on_the_results": {"notes": ["Its harmonic spectrum, by frozen waves, has a mode of 82i cm⁻¹ at q = (1/2, 1/2, 0), so the crystal may distort at 0 K, and all of this is for the undistorted structure.", "The remaining notes are on the crystal's structure and ground state.", "At its size, the gap in r²SCAN+rVV10 is typically 20 to 40% too narrow, by our tests, and can be under half the real one."]}, "run_times": {"this_property": ["r²SCAN+rVV10 relaxation in a fixed cell, 5 runs (17 atoms, 128 k-points): from 14 s (2 steps) to 24 s (5 steps) on 16 vCPUs (AMD EPYC), summing to 94 s.", "r²SCAN+rVV10 finite-difference Γ-point phonons with their ground state, 4 runs (17 atoms): from 92 s (49 k-points) to 5.0 min (200 k-points) on 16 vCPUs (AMD EPYC), summing to 16 min.", "Together these used 4.7 vCPU-hours."]}}